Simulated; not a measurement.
{"formula": "Ba8In8O19", "space_group": "Cm", "property": "point defect", "of": {"defect": "In vacancy", "site": ["In", "2a", 0.7503, 0, 0.3308]}, "method": {"name": "r²SCAN supercell at one k-point, searched from several starting structures in PBEsol, corrected for its size, and set against HSE06's band edges", "program": "VASP 6.6.1, with our DFT code for the band edges and the permittivity, and pydefect 0.10.1 for the correction", "known_error": "This sort of defect wasn't checked systematically, but donors' levels deeper than 0.1 eV were 0.4 eV from measured ones on average, and anion vacancies' 0.6 eV, and localised holes were up to 0.8 eV too deep; formation energies were 0.5 eV off for Schottky and Frenkel pairs, nearly all in halides, and a like calculation of neutral oxygen vacancies was 0.8 eV off."}, "notes": ["O₂ is taken as no richer than at 1000 K and 1 bar, and all else is at 0 K.", "The remaining notes are on the crystal's structure and ground state.", "The gap of an oxide of Zn, Cd, In or tetravalent Sn in r²SCAN is often half the real one."], "caution": "Some of these results are doubtful; see the notes after them.", "structure": {"cell": {"a": 8.632, "b": 16.593, "c": 8.498, "beta": 91.66}, "sites": [["Ba", "4b", 0, 0.1372, 0], ["Ba", "4b", -0.0008, 0.36, 0.5024], ["Ba", "4b", 0.0183, 0.3614, 0.9884], ["Ba", "4b", 0.0235, 0.1454, 0.4871], ["In", "2a", 0.2398, 0, 0.7801], ["In", "2a", 0.3007, 0, 0.2261], ["In", "2a", 0.7503, 0, 0.3308], ["In", "2a", 0.8013, 0, 0.6852], ["In", "4b", 0.2585, 0.2526, 0.2419], ["In", "4b", 0.2576, 0.2527, 0.7441], ["O", "2a", 0.0053, 0, 0.8278], ["O", "2a", 0.365, 0, 0.9926], ["O", "2a", 0.5077, 0, 0.3554], ["O", "4b", 0.0074, 0.2412, 0.7469], ["O", "4b", 0.008, 0.2595, 0.2471], ["O", "4b", 0.2162, 0.1133, 0.2605], ["O", "4b", 0.2198, 0.3883, 0.7602], ["O", "4b", 0.2604, 0.2583, 0.4926], ["O", "4b", 0.2619, 0.243, 0.9933], ["O", "4b", 0.275, 0.1144, 0.702], ["O", "4b", 0.2832, 0.39, 0.2181]], "relaxed_in": "r²SCAN", "starting_structure": "a calculated one from the Materials Project"}, "values": {"host_band_gap_eV": 2.51, "stable_charges": [1, 0, -1, -2, -3], "further_charges_may_be_stable": true, "transition_levels": [{"charges": "+1/0", "above_valence_band_eV": null, "below_conduction_band_eV": null}, {"charges": "0/-1", "above_valence_band_eV": 0.94, "below_conduction_band_eV": 1.57, "kind": "hole localised at the defect"}, {"charges": "-1/-2", "above_valence_band_eV": 1.68, "below_conduction_band_eV": 0.83}, {"charges": "-2/-3", "above_valence_band_eV": 2.05, "below_conduction_band_eV": 0.46}], "formation_energy_with_fermi_level_at_valence_band_top_eV": {"+1": 3.64, "0": 4.32, "-1": 5.26, "-2": 6.94, "-3": 8.99}, "formation_energy_with_fermi_level_in_mid_gap_eV": 4.0, "growth_for_these_energies": {"favours_the_defect": "most", "chemical_potentials_from_elements_at_0_K_eV": {"In": -0.01}, "in_equilibrium_with": ["the phases into which the crystal would decompose, in its place", "solid BaIn₇ (structure by analogy)", "solid Ba₃In₂O₆ from the Materials Project", "solid BaIn₂O₄ from OQMD"]}, "unpaired_electrons": {"+1": 0, "0": 1, "-1": 0, "-2": 1, "-3": 0}, "capture_of_a_carrier": {"charge_before": 0, "captures": "electron", "zero_phonon_line_eV": 1.57, "relaxation_energy_eV": 0.81, "mean_phonon_energy_meV": 39, "huang_rhys_factor": 20.9, "classical_barrier_to_nonradiative_capture_eV": 0.18, "emission_peak_if_radiative_eV": 0.76, "emission_width_at_300_K_eV": 0.53}}, "ground_state": {"method": "r²SCAN", "program": "our DFT code", "energy_above_hull_meV_per_atom": 15, "magnetic_order": "none"}, "notes_on_the_results": {"notes": ["Charges from +3 to −3 were calculated, in a supercell of 105 atoms whose images lie 12.3 Å apart. There, at one mean-value k-point, away from Γ, VASP relaxed 23 defect structures with PBEsol, and then, with r²SCAN, the best at each charge that the defect held. A relaxation stops, often at its first step in the second functional, once it is predicted to gain under 4 meV more in the first or 8 meV in the second, and that gain is counted. One that runs out of steps may have up to 50 meV left. The size correction (after Kumagai and Oba) uses a static permittivity of 13.6 to 19.7 by axis. Of two sites it is on the one that is lowest at a charge of +1, by 0.25 eV in PBEsol. Its other charges were started only there, and on another site its levels may differ. Of the six sites that In has, only three were calculated.", "Aligned by the mean electrostatic potential, HSE06's valence-band top lies 0.45 eV below r²SCAN's, and its conduction-band bottom 0.21 eV above r²SCAN's, whose gap is 1.85 eV with the supercell's settings. Unless it is said below, a deep level stays put while those edges move, so its depth changes by that edge's shift.", "The level (+1/0) isn't settled, since if the localised hole comes out too deep, it comes out too near the valence band. The crossing (+1/−1) doesn't depend on that, and lies 0.81 eV above the valence-band top. At the level (0/−1) the hole is localised on a single O (one with 4 Ba and 1 In neighbours). Its energy is taken from the orbital that it empties, in the distorted cell with that orbital filled, since r²SCAN would spread it out, and moves with the valence-band top from r²SCAN to HSE06.", "At a charge of +1, its 3 nearest O (at first 2.08 to 2.11 Å away) move about 0.25 Å outwards. At a charge of +3, its 3 nearest O (at first 2.08 to 2.11 Å away) move about 0.25 Å outwards. At a charge of −1, its 3 nearest O (at first 2.08 to 2.11 Å away) move about 0.25 Å outwards. At a charge of −2, with one unpaired electron and 72% of the atoms' spin on one In and two O, its 3 nearest O (at first 2.08 to 2.11 Å away) move about 0.25 Å outwards. At a charge of −3, its 3 nearest O (at first 2.08 to 2.11 Å away) move about 0.25 Å outwards. At a charge of 0 the defect has the localised hole. 81% of its orbital is on one O. The O's bond to In, of 2.10 Å, lengthens by 0.10 Å, and its 4 bonds to Ba, of 2.64 to 3.31 Å, lengthen by between 0.07 and 0.22 Å.", "These energies put the crystal 15 meV per atom above its competing phases of other formulas, which is within the functional's error, so it is taken as level with them, which narrows the chemical potentials' range or fixes them.", "At a charge of 0 the defect can capture an electron from the conduction-band bottom, which frees 1.57 eV. The atoms then move, by 3.9 amu^½ Å in mass-weighted distance, and give 0.81 eV to phonons, so the emission peaks at 0.76 eV. Of that relaxation, 0.25 eV is the correction for the cell's size, mostly for the ions' polarisation beyond it. The motion and its forces are only those within the cell. By the forces that set off that motion, the phonons' mean energy is 39 meV, and so the Huang–Rhys factor is 21. That makes the band 0.42 eV wide at half its height in the cold, and 0.53 eV at 300 K. The two states' parabolas cross 0.18 eV up, which is the classical barrier to capture without light. Any error in HSE06's gap passes into these energies. Stiff modes rule the phonons' mean energy, so the Huang–Rhys factor is a lower bound. In our tests in GaN, this method's emission peaks were 0.15 to 0.9 eV too low.", "It didn't settle on every site, so a lower one may have been missed.", "These further numbers aren't settled. A state at a charge of +2 isn't counted, since this method can't put a further, loosely held hole on the same footing as the trapped first one. If it is counted, then by r²SCAN's own states, at +3, +2, +1, 0, −1, −2 and −3, without the trapped one, the metastable (+3/+2) lies 0.68 eV above the valence-band top.", "At a charge of +3, but for the move of the valence-band top to HSE06's, holes are bound hardly more deeply than in the perfect crystal, if at all, and may lie on the host. So that charge isn't counted. Two or more of the vacancy's holes can bond the anions around it in many ways, and the search began from few of those. In our tests on cations' vacancies a wider one lowered some states by over 1 eV, and changed the stable charges of 25 of 38, mostly by adding a positive one low in the gap. So at the charges that hold that many holes the energy may be too high, and a stable charge or a level may be missing or wrong. By this method a hole also traps itself in the perfect crystal, by 0.62 eV, so no more than the rest of its depth binds it to the defect. Whether a charge more positive than +1 is stable isn't known, since that turns on an energy that this method can't give.", "These numbers aren't settled, and are only for information. With the Fermi level at the valence-band top, the formation energy came out at 2.35 eV at a charge of +3. Counted from the valence-band top, the runs put the level (+3/+1) at 0.64 eV and the level (+1/0) at 0.68 eV.", "The charge 0 is stable by only 0.13 eV, which is within this method's error, so it may not be stable at all. HSE06 often makes so wide a gap too narrow, by a few tenths of an eV or, in the widest, by over 2 eV, so levels may lie further from one edge or both than is given, and one just inside the true gap may be missed. The edges' error also passes into the formation energies of charged states, and of those with a shallow or localised carrier."]}, "run_times": {"this_property": ["Our DFT code, r²SCAN single point (35 atoms, 16 k-points): 36 s on 4 vCPUs (AMD EPYC).", "Our DFT code, HSE06 single point with band energies (35 atoms, 3×3×3 k-mesh, bands at 3 k-points): 5.3 min on 32 vCPUs (AMD EPYC).", "Our DFT code, r²SCAN single point with band energies (35 atoms, 32 k-points, bands at 4 k-points): 23 s on 16 vCPUs (AMD EPYC).", "Our DFT code, r²SCAN DFPT Γ-point phonons, permittivity and Born charges with their ground state (35 atoms, 32 k-points, further k-points of its own for the field's response): 4.5 min on 16 vCPUs (AMD EPYC).", "pydefect, finite-size charge corrections, 36 runs: 2 to 6 s each on 4 vCPUs (AMD EPYC), summing to 1.8 min.", "Its runs, timed or not, include those on the perfect crystal, and any on an element, but not those behind its hull of competing phases."]}}